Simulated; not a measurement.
{"formula": "ScPtIn4", "space_group": "Cmcm", "property": "orbital make-up of the electronic states", "method": {"name": "r²SCAN, with Löwdin's projections of the states", "program": "our DFT code", "known_error": "In our tests on 61 crystals, our DFT code and VASP agreed within 0.05 eV on a centre and 1 point on a share nine times in ten, but another choice of orbitals often changes a share by 10 to 60% of itself, and typically moves a centre by 0.1 eV, or by 0.3 for an early metal's d and 0.7 for a metal's p."}, "notes": ["Our DFT code projects the states on free atoms' orbitals, made orthogonal by Löwdin's method, and our own script averages over energy, so counts and shares are approximate.", "A shell's centre is the mean energy of the middle 80% of its filled states, over all its element's atoms, and its marks are the means around their 10% and 90% points. Its count includes its share of the bonds, so a formally empty shell has one too.", "Energies are from the Fermi level, and states are counted down to −12 eV, or −17 for Sc 3d, In 5s and In 5p. A shell may have gaps between its marks, so its centre is a mean and needn't be a level. Weight in a distant band can pull a mark far out, and the centre too.", "Densities of states are of both spins, and are converged to about 5%, except beside narrow peaks and in dips. Those at the Fermi level are averaged over about 0.1 eV, so beside a steep edge they take in its tail.", "The rest of the states lies in shells that aren't named, such as most elements' outer s, or in no orbital, as between the atoms. Most metals' empty p shells aren't projected on, so their neighbours' counts and shares take in part of that weight.", "The d shell of Sc is wide enough to take in part of the neighbours' states, so its weight in the filled states and at the Fermi level can be too high.", "These states are calculated without spin–orbit coupling, which would split In 5p and Pt 5d."], "values": {"filled_shells": {"Sc 3d": {"electrons_per_atom": 1.7, "centre_eV": -1.93, "lower_mark_eV": -5.4, "upper_mark_eV": -0.3}, "Pt 5d": {"electrons_per_atom": 9.0, "centre_eV": -3.94, "lower_mark_eV": -5.3, "upper_mark_eV": -2.5}, "In 5s": {"electrons_per_atom": 1.1, "centre_eV": -6.04, "lower_mark_eV": -9.3, "upper_mark_eV": -2.0}, "In 5p": {"electrons_per_atom": 2.1, "centre_eV": -3.65, "lower_mark_eV": -8.0, "upper_mark_eV": -0.8}}, "states_at_the_fermi_level_per_eV_per_atom": 0.26, "mean_states_per_eV_per_atom_in_ranges_from_the_fermi_level": {"−1.5 to 0 eV": 0.41, "−0.3 to 0 eV": 0.27, "0 to 0.3 eV": 0.29, "0 to 1.5 eV": 0.74}, "shares_at_the_fermi_level_percent": {"In 5p": 42, "Sc 3d": 38, "In 5s": 8, "Pt 5d": 7, "the rest": 5}, "states_at_the_fermi_level_per_eV_per_atom_of_its_element": {"Sc 3d": 0.59, "Pt 5d": 0.1, "In 5s": 0.031, "In 5p": 0.16}}, "structure": {"cell": {"a": 4.262, "b": 15.849, "c": 7.924}, "sites": [["Sc", "4c", 0, 0.365, 0.25], ["Pt", "4c", 0, 0.7361, 0.25], ["In", "4a", 0, 0, 0], ["In", "4c", 0, 0.5594, 0.25], ["In", "8f", 0, 0.1805, 0.0501]], "relaxed_in": "r²SCAN", "starting_structure": "a calculated one from the Alexandria database"}, "ground_state": {"method": "r²SCAN", "program": "our DFT code", "energy_above_hull_meV_per_atom": 78, "magnetic_order": "none"}, "notes_on_the_results": {"notes": ["Within 1.5 eV of the Fermi level the density of states, per eV and atom and averaged over about 0.1 eV, is highest (1.12) at +1.00 eV. Within 1.5 eV of the Fermi level it is lowest (0.26) at the Fermi level."]}, "run_times": {"this_property": ["Our DFT code, r²SCAN single point with density of states (12 atoms, 405 k-points, 2,304-point k-mesh for the density of states): 72 s on 16 vCPUs (Intel Xeon)."]}}